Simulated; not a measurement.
{"formula": "Ag2HgGeTe2S2", "space_group": "C2", "property": "point defect", "of": {"defect": "Li on Hg's site"}, "method": {"name": "r²SCAN+rVV10 supercell at one k-point, searched from several starting structures in PBEsol, corrected for its size, and set against HSE06's band edges", "program": "VASP 6.6.1, with our DFT code for the band edges and the permittivity, and pydefect 0.10.1 for the correction", "known_error": "Twenty-four acceptors' levels were 0.26 eV from measured ones on average, and mostly too deep; formation energies were 0.5 eV off for Schottky and Frenkel pairs, nearly all in halides, and a like calculation of neutral oxygen vacancies was 0.8 eV off."}, "notes": ["Only the nearest neighbours are listed, so longer bonds may be left out.", "The remaining notes are on the crystal's structure and ground state.", "r²SCAN+rVV10 puts Cu's and Ag's filled d levels too high, so such a compound's gap is typically 0.6 to 1.1 eV too narrow, and can close.", "With spin–orbit coupling a gap in r²SCAN+rVV10 is usually too narrow, so it needn't be nearer the real one than the gap without."], "caution": "Some of these results are doubtful; see the notes after them.", "structure": {"cell": {"a": 13.286, "b": 5.929, "c": 5.912, "beta": 114.69}, "sites": [["Ag", "4c", 0.245, 0, 0.3191], ["Hg", "2a", 0, 0.4226, 0], ["Ge", "2b", 0, 0.9197, 0.5], ["Te", "4c", 0.139, 0.1829, 0.8427], ["S", "4c", 0.1063, 0.7268, 0.3582]], "relaxed_in": "r²SCAN+rVV10", "starting_structure": "a calculated one from the Open Quantum Materials Database"}, "values": {"host_band_gap_eV": 0.86, "stable_charges": [0, -1], "transition_levels": [{"charges": "0/-1", "above_valence_band_eV": 0.04, "below_conduction_band_eV": 0.82, "kind": "shallow acceptor"}], "formation_energy_with_fermi_level_at_valence_band_top_eV": {"0": 0.89, "-1": 0.93}, "formation_energy_with_fermi_level_in_mid_gap_eV": 0.5, "growth_for_these_energies": {"favours_the_defect": "most", "chemical_potentials_from_elements_at_0_K_eV": {"Li": -2.25, "Hg": -0.32}, "in_equilibrium_with": ["the phases into which the crystal would decompose, in its place", "elemental Te", "solid GeS₂ from the Materials Project", "solid HgTe from the Materials Project", "solid Hg₂GeTe₄ (structure by analogy)", "solid Li₂GeS₃ (structure by analogy)"]}}, "ground_state": {"method": "r²SCAN+rVV10", "program": "our DFT code", "energy_above_hull_meV_per_atom": 47, "magnetic_order": "none"}, "notes_on_the_results": {"notes": ["Charges from +1 to −1 were calculated, in a supercell of 48 atoms whose images lie 11.2 Å apart. There, at one mean-value k-point, away from Γ, VASP relaxed ten defect structures with PBEsol, and then, with r²SCAN+rVV10, the best at each charge that the defect held. A relaxation stops, often at its first step in the second functional, once it is predicted to gain under 4 meV more in the first or 8 meV in the second, and that gain is counted. One that runs out of steps may have up to 50 meV left. The size correction (after Kumagai and Oba) uses a static permittivity of 12.4 to 16.5 by axis, from our DFT code's perturbation theory with r²SCAN. That functional gives this crystal a direct gap of only 0.45 eV, so the permittivity is a rough one, from a coarse k-mesh that avoids the points of high symmetry.", "Aligned by the mean electrostatic potential, HSE06's valence-band top lies 0.31 eV below r²SCAN+rVV10's, and its conduction-band bottom 0.15 eV above r²SCAN+rVV10's, whose gap is 0.40 eV with the supercell's settings. These values leave out spin–orbit coupling, which narrows the ground state's gap by 0.11 eV. Unless it is said below, a deep level stays put while those edges move, so its depth changes by that edge's shift.", "The level (0/−1) is shallow: no deeper state of its hole was found by a search that began in PBEsol, and a hydrogen-like model with a calculated band mass of 0.68 free-electron masses binds it by roughly 0.043 eV.", "At a charge of −1, it has 2 S at 2.47 Å and 2 Te at 2.81 Å, where Hg had 2 S at 2.69 Å and 2 Te at 2.78 Å, and lies 0.4 Å off the site.", "These energies put the crystal 47 meV per atom above its competing phases of other formulas, so it is taken as level with them, which narrows the chemical potentials' range or fixes them.", "With the Fermi level at the valence-band top, the formation energy is 2.28 eV at a charge of +1. By these runs that charge is never stable, and in a larger cell the defect may not keep it."]}, "run_times": {"this_property": ["Our DFT code, r²SCAN single point, 2 runs (8 atoms): 6 s (48 k-points) and 11 s (200 k-points) on 4 vCPUs.", "Our DFT code, r²SCAN single point with band energies, 4 runs (8 atoms): from 11 s (120 k-points, bands at 10 k-points) to 35 s (120 k-points, bands at 179 k-points) on 4 vCPUs (Intel Xeon), summing to 83 s.", "Our DFT code, HSE06 single point with band energies (8 atoms, 75 k-points, bands at 3 k-points): 81 s on 16 vCPUs (AMD EPYC).", "Our DFT code, HSE06 single point (8 atoms, 75 k-points): 70 s on 16 vCPUs (AMD EPYC).", "Our DFT code, r²SCAN DFPT permittivity and Born charges with their ground state (8 atoms, 42 k-points): 4.3 min on 4 vCPUs (Intel Xeon 6975P-C).", "Our DFT code, r²SCAN DFPT Γ-point phonons with their ground state (8 atoms, 42 k-points): 33 min on 4 vCPUs (Intel Xeon 6975P-C).", "pydefect, finite-size charge corrections, 9 runs: 2 to 3 s each on 4 vCPUs (AMD EPYC), summing to 24 s.", "Its runs, timed or not, include those on the perfect crystal, and any on an element, but not those behind its hull of competing phases."]}}